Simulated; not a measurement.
{"formula": "Ba2Mn3(SeO3)6", "space_group": "P2_1/c", "property": "magnetic ground state among collinear orders", "method": {"name": "r²SCAN+U (U = 1.7 eV on Mn)", "program": "dft", "known_error": "On oxides and halides with a U in our tests, it told rightly whether a magnet has a net moment or is an antiferromagnet in 158 of 184, missed measured ordered moments by 0.3 μB on average, and gave an order to 10 of 11 that really have none. Its competing phases and elements may have used any of our builds. Put on one zero, their energies agreed within 0.13 meV per atom in nine of ten, but about one magnetic run in fifty ended in another state."}, "notes": ["The moments are spins alone, and a site's is that within a sphere whose radius is about 0.4 of its atom's shortest bond.", "A label such as Mn1 counts that element's sites, in the structure's order.", "In our tests on oxides of divalent Mn or Ni, the gap in r²SCAN with a U was mostly too narrow, by up to 1.8 eV."], "caution": "Some of these results are doubtful; see the notes after them.", "values": {"magnetic_order": "antiferromagnetic", "kind_of_order_is_decided_in_this_method": true, "net_moment_μB_per_formula_unit": 0.0, "site_moments_μB": {"Mn1": [4.28, -4.28], "Mn2": [3.36, -3.36], "O2": [0.04, -0.04]}, "list_of_orders": [{"order": "the ground state's order (spins opposed in half of the Mn2–Mn2 pairs at 5.49 Å, all at 5.84 Å and all of the Mn1–Mn2 pairs at 5.99 Å)", "energy_meV_per_magnetic_atom": -3.6}, {"order": "spins opposed in all of the Mn2–Mn2 pairs at 5.49 Å, all at 5.84 Å and all of the Mn1–Mn2 pairs at 5.99 Å", "energy_meV_per_magnetic_atom": -2.7}, {"order": "spins opposed in 1/4 of the Mn2–Mn2 pairs at 5.49 Å, all at 5.84 Å and half of the Mn1–Mn2 pairs at 5.99 Å", "energy_meV_per_magnetic_atom": -2.5}, {"order": "parallel spins", "energy_meV_per_magnetic_atom": 0}]}, "structure": {"cell": {"a": 5.49, "b": 9.097, "c": 17.79, "beta": 94.57}, "sites": [["Ba", "4e", 0.0195, 0.1648, 0.7965], ["Mn", "2a", 0, 0, 0], ["Mn", "4e", 0.4849, 0.5002, 0.8355], ["Se", "4e", 0.0089, 0.1405, 0.568], ["Se", "4e", 0.4963, 0.1481, 0.187], ["Se", "4e", 0.4999, 0.7042, 0.5466], ["O", "4e", 0.0908, 0.1823, 0.0793], ["O", "4e", 0.1382, 0.6078, 0.8533], ["O", "4e", 0.2378, 0.6375, 0.5769], ["O", "4e", 0.261, 0.5997, 0.2533], ["O", "4e", 0.2837, 0.0675, 0.2398], ["O", "4e", 0.2816, 0.0435, 0.5825], ["O", "4e", 0.2958, 0.0681, 0.9322], ["O", "4e", 0.3956, 0.1821, 0.3788], ["O", "4e", 0.4449, 0.1744, 0.7187]], "relaxed_in": "r²SCAN+U (U = 1.7 eV on Mn)", "starting_structure": "a measured one from the Crystallography Open Database"}, "ground_state": {"method": "r²SCAN+U", "program": "dft", "energy_above_hull_meV_per_atom": 0}, "notes_on_the_results": {"notes": ["By their coarse meshes of k-points, the list's energies can be several meV off.", "Spins are opposed in half of the Mn2–Mn2 pairs at 5.49 Å and in all of the Mn1–Mn1 pairs at 5.49 Å.", "This is the lowest state found from 17 collinear starts. The list's distances and energies, per Mn, are from rougher runs with fewer k-points, on the structure relaxed from parallel spins. With the full k-points, and relaxed only where that promised a gain, this state lies 3.6 meV per Mn below parallel spins. Relaxing this order promised next to no gain, so its structure is the one to which the parallel start relaxed. The list leaves out further states, from +0.1 up.", "The electrons with a U may settle in several states, and this is the lowest that a search found in this cell."]}}